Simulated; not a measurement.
{"formula": "CePO4", "space_group": "P2_1/c", "property": "band gap and magnetic moments under pressure", "method": {"name": "r²SCAN+U (U = 1 eV on Ce), from cells of slightly less and more volume with the shape and atoms relaxed, at 0 K", "program": "dft", "known_error": "In our tests of r²SCAN on nine mostly stiff crystals without moments, the gap's dE/d ln V was on average 1.0 eV from the measured one and its dE/dP 7 meV per GPa, though a soft crystal's error per GPa can be many times that, and those tests say nothing of a magnet's slopes."}, "notes": ["The remaining notes are on the crystal's structure and ground state.", "In our tests on UO₂, CeO₂ and CeF₃, the gap in r²SCAN+U was about 1 to 3 eV too narrow (against the measured gaps in Chen and Kaltsoyannis, J. Phys. Chem. C 126, 11426, 2022; Lukens et al., Chemical Science, 2023; and Itoh et al., Journal of Luminescence, 2009).", "r²SCAN+U can choose the wrong magnetic order, or give one to a crystal that really has none."], "caution": "Some of these results are doubtful; see the notes after them.", "structure": {"cell": {"a": 6.478, "b": 7.049, "c": 8.223, "beta": 126.26}, "sites": [["Ce", "4e", 0.1841, 0.1594, 0.2846], ["P", "4e", 0.3069, 0.6632, 0.1946], ["O", "4e", 0.1158, 0.6691, 0.6174], ["O", "4e", 0.1926, 0.5065, 0.2495], ["O", "4e", 0.3318, 0.6058, 0.0261], ["O", "4e", 0.4186, 0.2141, 0.1284]], "relaxed_in": "r²SCAN+U (U = 1 eV on Ce)", "starting_structure": "a measured one from the Crystallography Open Database"}, "values": {"gap_slope_with_pressure_meV_per_GPa": -5.5, "gap_slope_with_log_volume_eV": 0.64, "least_direct_gap_slope_with_log_volume_eV": 0.66, "log_moment_slope_with_log_volume": 0.05, "hydrostatic_bulk_modulus_GPa": 117}, "measured": ["The measured bulk modulus is 121 GPa, on a polycrystal (quoted by Chong et al., RSC Advances, 2024).", "Crystals usually soften as they warm, so a modulus that is measured at room temperature tends to lie below the true one at 0 K.", "Measured: bulk modulus 121 GPa (polycrystal)."], "ground_state": {"method": "r²SCAN+U", "program": "dft", "energy_above_hull_meV_per_atom": 0, "band_gap_eV": 1.93, "magnetic_order": "ferromagnetic", "kind_of_order_is_decided_in_this_method": false}, "notes_on_the_results": {"notes": ["With 2% less and more volume (steps of 0.02 in ln V), and the shape and atoms relaxed, in the same magnetic order, the pressure changes by +2.46 and −2.20 GPa, which is a bulk modulus of 117 GPa. Each 1% of volume changes a by 0.23%, b by 0.35% and c by 0.23%, and the angles too.", "The r²SCAN+U gap changes by −13 meV when squeezed and by +12 meV when stretched, so dE/d ln V is 0.64 eV and dE/dP is −5.5 meV per GPa.", "The least direct gap changes by −14 meV when squeezed and by +13 meV when stretched, so its dE/d ln V is 0.66 eV and its dE/dP is −5.7 meV per GPa.", "The integral of the spin density's size, which is 0.18 μB per atom, changes by −0.10% when squeezed and by +0.11% when stretched, so d ln m/d ln V is 0.05. The net moment doesn't change.", "A slope of under 1 eV in the volume is within the method's error, so even its sign is unsure.", "The remaining notes are on the crystal's structure and ground state.", "One compound that might be among its lowest competing phases, Ce₁₆O₂₇ (from the Materials Project, space group P1, with 86 atoms in its primitive cell), went uncalculated, so the energy above the hull may be too low.", "The magnetic order is undecided, since the lowest states are too close to rank with confidence.", "The gap depends on the order: in r²SCAN+U and on the same k-points, another state, with opposed spins and no net moment, has a gap that is 0.07 eV wider."]}, "run_times": {"this_property": ["r²SCAN+U relaxation in a fixed cell, 7 runs (24 atoms, 126 k-points, spin-polarised): from 2.6 min (1 step) to 7.5 min (7 steps) on 16 vCPUs (AMD EPYC), summing to 39 min.", "r²SCAN+U single point with band energies, 3 runs (24 atoms, 126 k-points, bands at 57 k-points, spin-polarised): 76 s to 2.8 min each on 16 vCPUs, summing to 5.9 min.", "Together these used 12 vCPU-hours."]}}